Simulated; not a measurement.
{"material": "amorphous SiO₂/largely crystalline HfO₂ with an oxide layer of 50% Ce and 50% Yb, at 3.6×10¹⁴ cations/cm²", "family": "thinner and thicker dipole layers between amorphous silica and largely crystalline hafnia", "design": {"dopant": "Ce", "codopant": "Yb", "share": 50, "cations": 4}, "added_cations_1e14_per_cm2": {"Ce": 1.81, "Yb": 1.81}, "method": "Learned potentials made this structure. NEP89 quenched the two films, and PET-MAD relaxed them, and then, with every mass set to 25 u, melted the middle of the stack at 5000 K, held it at 3200 K for 4.5 ps, cooled it to 1400 K in 9 ps and then to 100 K, and relaxed it. r²SCAN in VASP at 420 eV (PAW, Γ point, dipole correction) then relaxed it for up to 12 steps, towards 0.12 eV/Å. Atoms tagged 0 stayed where the potentials put them, and those tagged 2 moved as one body. A threshold shift is the vacuum step of a blank, which is the same stack with a layer of HfO₂, less this stack's. The learned potential is poor for open 4f shells, so it melted Lu in place of Yb, and only the DFT relaxation tells the two apart. There Yb is trivalent, with its 4f electrons held in the core, so their levels are left out of the gap. Our DFT code has no PAW file of Eu, Gd or Yb with 4f in the core, so VASP calculated these cells. The undoped ones are our DFT code's. The blank's layer has as many cations as this one. What HSE06 adds to the blank is taken from a blank with eight. No cell was tested for whether bonds still join the silica to the hafnia.", "check_against_measurements": "At this dose the method failed its check. With La, Al and Y, mean shifts from the blank were 0.165 V off, where predicting no shift gives 0.166, though the three came out in the measured order. From the stack with no layer, which wasn't the check's zero, they were 0.05 V off. The measured values were interpolated or scaled from other doses, and the other elements and quantities are unchecked at this one. No measured shift was compared for Ce. No measured shift was compared for Yb.", "limits": "There is no silicon channel, gate metal or fixed charge, and the layer was put at the interface by hand. The potentials have no explicit long-range electrostatics. PET-MAD's energies favour large dipoles more than r²SCAN's do, so it probably exaggerates differences between layers. The slab's free faces can set its gap. The melt's height is fixed by an assumed volume for each oxide, which the added thickness mostly repeats.", "note": "This is one small glass. Its step scatters from glass to glass by 0.6 to 1.2 V, depending on the layer, so only the mean of many is a prediction. A state's shares are of its weight inside VASP's PAW spheres, and another division would give other shares.", "zero_of_the_shifts": "The blank only adds HfO₂ to HfO₂, which should shift nothing, yet its vacuum step lies 0.21 ± 0.05 V from that of the stack with no layer, for an unknown cause. So the zero of these shifts is unsure by about that much, and those from the blank were mostly more negative than the measured ones.", "threshold_shift_of_all_cells_V": {"mean": -0.228, "standard_error": 0.074, "cells": 122, "mean_from_the_stack_with_no_layer": -0.015}, "r2SCAN": {"vacuum_step_hafnia_less_silica_eV": -2.081, "slab_gap_eV": 1.549, "highest_filled_state_shares": {"Si": 0.0, "O": 0.91, "Hf": 0.01, "Ce": 0.03, "Yb": 0.04}, "lowest_empty_state_shares": {"Si": 0.0, "O": 0.02, "Hf": 0.0, "Ce": 0.98, "Yb": 0.0}, "threshold_shift_V": 0.495, "largest_force_left_eV_per_angstrom": 0.54, "dopants": {"Ce": {"effective_coordination_number": 3.95, "oxygen_bond_angstrom": 2.192, "share_of_its_oxygens_on_Si": 0.67, "share_of_its_oxygens_on_Hf": 0.33}, "Yb": {"effective_coordination_number": 4.36, "oxygen_bond_angstrom": 2.152, "share_of_its_oxygens_on_Si": 0.62, "share_of_its_oxygens_on_Hf": 0.25}}, "Si_O_Si_bridges": 40, "oxygens_on_one_Si": 17, "O_O_bonds": 0}, "structure_from_the_learned_potentials": {"cell_angstrom": [10.5, 10.5, 28.0], "elements": "Si Si Si Si O Si O O O O O O O O Si O Si O O O O Si Si O Si O Si Si O Si O Si O O Si O O Si Si O Si O O O Si O Si O O O O O O O O Si O O O Si O O O O O O Si O O O Si O O O O Hf Hf Hf O O Hf O Hf O Hf O O Hf O O Hf Hf O O Hf Hf O O Hf Hf O O O O Hf O O Hf O Hf O O Hf O O O O O O O Hf O O O O Hf Hf O O O O O Hf Hf O O O O O O O O Hf Hf Ce O O O Ce O Yb O O Yb O", "tags": "10110101010010101001100110010000001010010001110011011111001011010101111012222222211112211112212111111122111221212121221211121121221112221212222211111111111", "positions_angstrom": [[7.66, 9.207, 13.398], [0.029, 0.477, 6.343], [5.916, 2.076, 11.926], [1.338, 1.036, 9.954], [0.359, 4.674, 5.703], [10.043, 3.474, 10.766], [9.82, 3.483, 7.725], [9.314, 9.168, 13.449], [0.684, 6.24, 7.913], [4.666, 1.059, 12.242], [0.181, 1.954, 5.691], [3.672, 9.9, 7.995], [10.359, 7.401, 10.205], [10.15, 7.222, 5.714], [4.569, 3.868, 9.698], [7.643, 7.976, 5.792], [10.33, 6.095, 9.304], [6.54, 6.491, 7.59], [8.519, 3.264, 5.423], [5.936, 10.321, 9.598], [7.278, 0.079, 14.196], [5.299, 6.483, 8.602], [2.772, 0.63, 7.393], [5.311, 2.981, 15.596], [7.163, 10.302, 10.678], [7.267, 3.893, 7.645], [9.726, 9.904, 8.863], [5.329, 4.039, 14.263], [4.418, 3.445, 8.094], [9.18, 8.419, 6.219], [9.658, 9.838, 5.543], [4.358, 3.107, 6.524], [4.987, 6.878, 5.512], [2.139, 1.494, 8.621], [1.876, 1.788, 15.605], [1.559, 10.446, 6.551], [2.71, 0.69, 16.5], [0.732, 6.16, 6.283], [6.57, 6.749, 6.002], [5.123, 7.947, 9.243], [3.713, 6.039, 6.174], [9.44, 8.628, 7.838], [3.912, 6.239, 7.778], [5.559, 2.934, 10.598], [4.585, 9.454, 9.306], [2.9, 9.773, 13.15], [8.556, 4.02, 8.6], [9.779, 0.637, 7.787], [7.204, 1.211, 11.454], [8.065, 3.287, 15.624], [2.232, 6.563, 5.781], [0.239, 2.134, 10.238], [5.344, 5.319, 9.708], [1.94, 7.312, 12.803], [8.556, 3.367, 10.08], [2.586, 8.312, 13.902], [7.074, 5.351, 5.352], [8.817, 5.601, 8.923], [10.197, 3.475, 12.362], [9.993, 3.36, 6.114], [0.348, 4.795, 10.222], [2.231, 1.096, 11.336], [3.708, 4.437, 5.826], [0.627, 10.076, 9.718], [3.584, 1.677, 6.435], [6.537, 5.19, 14.179], [7.146, 3.866, 6.02], [3.141, 3.861, 10.474], [3.668, 9.612, 10.627], [8.534, 10.06, 9.895], [3.421, 0.086, 11.895], [5.812, 2.971, 5.79], [1.992, 3.006, 16.858], [0.621, 6.621, 22.596], [7.625, 6.621, 22.588], [4.124, 0.002, 21.118], [5.874, 2.667, 22.218], [7.624, 0.004, 21.119], [5.874, 4.137, 20.826], [9.376, 6.666, 20.633], [9.373, 2.666, 22.225], [7.003, 7.948, 14.136], [5.61, 6.883, 15.059], [7.311, 2.684, 18.346], [9.248, 1.477, 18.386], [5.875, 6.665, 20.633], [9.375, 4.138, 20.834], [4.076, 4.392, 17.051], [4.2, 2.693, 18.235], [4.289, 5.138, 15.149], [7.434, 9.395, 17.31], [7.624, 5.252, 21.115], [7.62, 3.814, 22.646], [2.415, 5.655, 17.026], [0.624, 5.254, 21.121], [6.947, 1.629, 15.356], [4.179, 5.382, 18.932], [4.116, 7.919, 18.542], [0.609, 4.622, 16.973], [2.552, 1.329, 18.357], [8.581, 0.644, 16.633], [7.574, 8.04, 18.819], [2.371, 1.418, 20.636], [2.373, 9.39, 20.834], [7.862, 4.363, 17.412], [0.607, 0.732, 18.776], [6.395, 2.736, 13.377], [0.622, 0.004, 21.121], [5.876, 1.414, 20.635], [5.815, 6.862, 18.537], [2.37, 6.669, 20.637], [6.025, 0.495, 16.8], [4.124, 5.253, 21.117], [9.18, 8.568, 16.875], [4.126, 6.619, 22.591], [6.111, 7.943, 16.724], [9.373, 9.389, 20.829], [4.125, 3.812, 22.644], [4.092, 0.231, 19.021], [5.875, 9.387, 20.829], [5.737, 1.423, 18.558], [7.582, 0.191, 18.991], [7.667, 5.506, 19.045], [0.623, 1.372, 22.596], [9.763, 3.302, 17.823], [9.496, 7.147, 18.488], [2.374, 2.666, 22.221], [0.404, 1.23, 15.404], [7.622, 9.063, 22.646], [0.621, 9.064, 22.646], [0.592, 5.548, 18.938], [0.76, 8.091, 18.506], [2.39, 6.985, 18.593], [2.373, 7.917, 22.222], [4.124, 9.061, 22.645], [0.624, 3.814, 22.648], [5.989, 5.34, 17.057], [7.624, 1.372, 22.595], [4.012, 7.82, 14.49], [4.123, 1.37, 22.59], [2.374, 4.139, 20.832], [9.373, 1.418, 20.639], [5.874, 7.915, 22.218], [9.373, 7.916, 22.219], [2.358, 3.598, 12.469], [9.309, 5.778, 16.925], [0.327, 4.536, 15.026], [4.315, 3.977, 12.955], [8.993, 4.6, 13.954], [7.105, 9.185, 11.853], [10.267, 9.742, 15.392], [9.304, 6.236, 12.942], [1.436, 8.631, 14.991], [0.006, 7.742, 12.231], [2.472, 2.419, 14.245]]}, "structure_after_r2SCAN": {"cell_angstrom": [10.5, 10.5, 28.0], "elements": "Si Si Si Si O Si O O O O O O O O Si O Si O O O O Si Si O Si O Si Si O Si O Si O O Si O O Si Si O Si O O O Si O Si O O O O O O O O Si O O O Si O O O O O O Si O O O Si O O O O Hf Hf Hf O O Hf O Hf O Hf O O Hf O O Hf Hf O O Hf Hf O O Hf Hf O O O O Hf O O Hf O Hf O O Hf O O O O O O O Hf O O O O Hf Hf O O O O O Hf Hf O O O O O O O O Hf Hf Ce O O O Ce O Yb O O Yb O", "tags": "10110101010010101001100110010000001010010001110011011111001011010101111012222222211112211112212111111122111221212121221211121121221112221212222211111111111", "positions_angstrom": [[7.345, 9.097, 13.209], [0.029, 0.477, 6.343], [5.739, 2.004, 11.856], [1.332, 0.997, 9.935], [0.359, 4.674, 5.703], [10.101, 3.442, 10.684], [9.82, 3.483, 7.725], [8.982, 9.02, 13.316], [0.684, 6.24, 7.913], [4.604, 0.904, 12.29], [0.181, 1.954, 5.691], [3.672, 9.9, 7.995], [10.362, 7.378, 10.243], [10.15, 7.222, 5.714], [4.478, 3.896, 9.678], [7.643, 7.976, 5.792], [10.332, 6.103, 9.295], [6.54, 6.491, 7.59], [8.519, 3.264, 5.423], [5.941, 10.367, 9.421], [7.015, -0.073, 14.104], [5.299, 6.483, 8.602], [2.772, 0.63, 7.393], [5.126, 2.955, 15.47], [7.105, 10.333, 10.551], [7.267, 3.893, 7.645], [9.726, 9.904, 8.863], [5.157, 3.939, 14.094], [4.418, 3.445, 8.094], [9.18, 8.419, 6.219], [9.658, 9.838, 5.543], [4.358, 3.107, 6.524], [4.987, 6.878, 5.512], [2.139, 1.494, 8.621], [1.46, 1.83, 15.248], [1.559, 10.446, 6.551], [2.223, 0.642, 16.13], [0.732, 6.16, 6.283], [6.57, 6.749, 6.002], [5.158, 7.947, 9.225], [3.713, 6.039, 6.174], [9.44, 8.628, 7.838], [3.912, 6.239, 7.778], [5.376, 2.824, 10.515], [4.614, 9.446, 9.24], [2.795, 9.473, 12.931], [8.556, 4.02, 8.6], [9.779, 0.637, 7.787], [7.087, 1.211, 11.384], [7.866, 3.226, 15.38], [2.232, 6.563, 5.781], [0.21, 2.081, 10.164], [5.323, 5.31, 9.714], [1.905, 6.83, 12.682], [8.57, 3.378, 10.096], [2.379, 8.062, 13.675], [7.074, 5.351, 5.352], [8.817, 5.601, 8.923], [10.304, 3.478, 12.278], [9.993, 3.36, 6.114], [0.382, 4.786, 10.174], [2.189, 0.995, 11.314], [3.708, 4.437, 5.826], [0.634, 10.036, 9.687], [3.584, 1.677, 6.435], [6.335, 5.111, 14.072], [7.146, 3.866, 6.02], [3.058, 4.017, 10.472], [3.718, 9.568, 10.562], [8.536, 10.09, 9.894], [3.356, -0.018, 11.825], [5.812, 2.971, 5.79], [1.44, 2.892, 16.636], [0.217, 6.576, 22.264], [7.221, 6.575, 22.257], [3.72, -0.043, 20.787], [5.47, 2.621, 21.887], [7.22, -0.042, 20.788], [5.47, 4.092, 20.495], [8.972, 6.62, 20.302], [8.969, 2.621, 21.894], [6.592, 7.837, 13.847], [5.34, 6.78, 14.888], [6.869, 2.65, 17.956], [8.836, 1.493, 18.155], [5.471, 6.619, 20.302], [8.971, 4.092, 20.503], [3.733, 4.353, 16.766], [3.757, 2.639, 17.878], [3.964, 5.015, 14.809], [7.102, 9.371, 17.034], [7.22, 5.206, 20.784], [7.216, 3.769, 22.315], [2.054, 5.545, 16.743], [0.22, 5.208, 20.79], [6.736, 1.554, 15.179], [3.82, 5.335, 18.624], [3.73, 7.862, 18.242], [0.209, 4.578, 16.727], [2.124, 1.26, 18.0], [8.308, 0.616, 16.394], [7.229, 8.021, 18.55], [1.967, 1.372, 20.305], [1.969, 9.345, 20.503], [7.476, 4.343, 17.09], [0.187, 0.688, 18.459], [6.308, 2.652, 13.296], [0.218, -0.041, 20.79], [5.472, 1.369, 20.304], [5.451, 6.865, 18.251], [1.966, 6.623, 20.306], [5.7, 0.424, 16.538], [3.72, 5.207, 20.786], [8.827, 8.527, 16.577], [3.722, 6.574, 22.26], [5.805, 7.934, 16.472], [8.969, 9.343, 20.498], [3.721, 3.766, 22.313], [3.685, 0.208, 18.689], [5.471, 9.341, 20.498], [5.316, 1.39, 18.234], [7.188, 0.183, 18.696], [7.224, 5.45, 18.73], [0.219, 1.326, 22.265], [9.33, 3.316, 17.613], [9.129, 7.128, 18.18], [1.97, 2.62, 21.89], [0.045, 1.228, 14.833], [7.218, 9.017, 22.315], [0.217, 9.018, 22.316], [0.216, 5.533, 18.642], [0.418, 8.042, 18.152], [2.023, 6.912, 18.278], [1.969, 7.871, 21.891], [3.72, 9.016, 22.314], [0.22, 3.769, 22.317], [5.587, 5.396, 16.73], [7.22, 1.326, 22.264], [3.642, 7.682, 14.583], [3.719, 1.324, 22.259], [1.97, 4.093, 20.501], [8.969, 1.372, 20.308], [5.47, 7.869, 21.887], [8.969, 7.87, 21.888], [2.238, 4.273, 12.518], [8.915, 5.756, 16.682], [-0.023, 4.607, 14.801], [4.292, 3.772, 12.713], [8.698, 4.416, 13.62], [6.876, 9.174, 11.655], [9.95, 9.718, 15.124], [9.032, 6.116, 12.699], [0.953, 8.445, 14.36], [-0.145, 7.629, 12.29], [2.189, 2.67, 14.082]]}, "run_times": ["melt and quench of 2 cells with the learned potential PET-MAD, 64 runs (155 atoms): 1,972 to 4,486 s each on 4 vCPUs (AMD EPYC, Intel Xeon).", "r²SCAN relaxation in VASP, 128 runs (155 atoms): 1,279 to 12,850 s each on 16 vCPUs (AMD EPYC, Intel Xeon).", "HSE06 single point in VASP, 4 runs (155 atoms): 1,274 to 2,523 s each on 16 vCPUs (AMD EPYC, Intel Xeon)."]}